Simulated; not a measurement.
{"what": "The passage of one Re atom through monolayer 1T-PtS₂ with one S vacancy in the upper face.", "series": ["Metals through monolayer 1T-PtS₂ with one S vacancy in the upper face (the metal changes)", "Re through openings in monolayer 1T-PtS₂ (the opening changes)", "Re through sheets with one chalcogen vacancy in the upper face (the sheet changes)"], "method": "Plane-wave PAW DFT in our DFT code, with a smooth cutoff about 570 eV, Gaussian smearing of 0.01 eV, a dipole correction and a search for lower electronic states at each minimum and top. Structures, and every value that names no other method, are from r²SCAN+rVV10 on Γ alone, at its own lattice constant. The values of HSE06+rVV10, rev-vdW-DF2, RPBE are single points at those structures, and not their own minima or saddles. HSE06's rVV10 has our DFT code's own fitted damping. RPBE has no dispersion. Each value under energies includes the change that r²SCAN+rVV10 gave on a Γ-centred 3×3 k-mesh. The periodic cell is neutral, with one guest, and the sheet free-standing, with no substrate, metal film or field. Energies are static, with no zero-point or thermal terms, and with collinear spin and no spin–orbit coupling.", "search": "The learned potential PET-MAD-S 1.6 proposed the structures: it dropped the atom on up to ten spots of each face (or of one, where they're alike) and put it at 16 random places in the sheet, all within 2.6 Å of the defect's middle, and relaxed 14 ways through, of which 3 had their minima relaxed in DFT. The minima and tops given here were then relaxed in r²SCAN+rVV10, with every atom free and the cell fixed, the tops by a climbing elastic band. The atom was also dropped into the widest channel, and straight over the potential's best landing, in r²SCAN+rVV10 itself. The path is the lowest over all those hops, which may be joined through copies by symmetry. Hops that looked far lower than the highest weren't climbed. No path was tried on which the atom stays behind in place of one of the sheet's, so a lower route may exist.", "lab_check": "The barriers are unchecked, as we found no measured one for a metal's passage through a known opening. Against related measurements, mostly on supported sheets or bulk crystals, r²SCAN+rVV10 missed two of our marks. Taking a top under the free atom's energy plus 0.3 eV as passable, it gave 4 of 5 reported outcomes (3 of them inferred with DFT's help), but not the only one that was blocked, Au at bilayer silica. For K on graphene it gave a binding 46% (0.46 eV) stronger, and a height just over 7% lower, than those on graphite, against marks of 25% and 7%. It met our marks on 6 bond lengths in graphene's holes (1.2% off on average; 4 are EXAFS fits of N-doped carbon powders) and on adatoms' sites and magnetism (5 of 6 right, but not Co's site).", "known_errors": "The search can miss a lower path or minimum. A second one, with other random starts and twice the effort, moved 5 of 58 random cases' barriers by over 0.1 eV: one down by 0.4 eV (53%), and four up by 8 to 14%. Another learned potential led DFT to a barrier over 0.1 eV lower in 2 of 27 (by 4 to 5%), and to such a deeper minimum in 1 of 28 (by 7% of its binding). Cells about twice as large moved 10 barriers by 0.05 eV on average (1.5% of their mean, but 45% of the smallest), and their binding energies by up to 7%, though the cases that depend most on the k-mesh weren't among them. In 4 cases VASP, on the same structures, differed by up to 0.02 eV in the barrier (at most 8%) and up to 0.13 eV in the binding energy (29% of that one).", "definitions": "A minimum counts if the guest has pulled none of the sheet's atoms from its place and lies within 3.4 Å of the defect's axis, or else only where no other was found. A landing is the lowest such one that an atom dropped from that side relaxed into, which can lie within the sheet, or at which the proposed paths stopped at over 1.8 Å from the middle on that side, if the way from there has the same top. A barrier is the path's top over that landing, so it leaves out the energy to get away again afterwards. The binding energy is the free atom's and the empty sheet's, less that of the deepest minimum that counts, which needn't lie on the path. A height is over the sheet's middle plane, as that lies about the atom. The solid metal is hcp Re.", "doubts": ["Some of these results are doubtful; see the notes after them."], "empty_sheet": {"cell": "Pt16S31", "unstrained_lattice_constant_A": 3.524, "faces_are_alike": false, "widest_straight_channel_radius_to_the_nuclei_A": 1.98, "cell_moment_muB": {"r²SCAN+rVV10": 0.0, "HSE06+rVV10": 0.0, "rev-vdW-DF2": 0.0, "RPBE": 0.0}, "highest_filled_and_lowest_empty_level_from_the_upper_vacuum_eV": {"r²SCAN+rVV10": [-6.29, -5.02], "HSE06+rVV10": [-6.51, -4.86]}, "about": "This is the lowest form that was found from starts near the plain cut. One whose atoms have hopped to other sites could be lower.", "largest_move_as_the_opening_relaxed_A": 0.09}, "free_atom_moment_muB": {"r²SCAN+rVV10": 5.0, "HSE06+rVV10": 5.0, "rev-vdW-DF2": 5.0, "RPBE": 5.0}, "outcome": "A trap lies on the path, out of which the atom has to climb about 4.7 eV in r²SCAN+rVV10, more than the barrier from above. On the way from below the atom meets a trap, out of which it has to climb about 5.8 eV in r²SCAN+rVV10, more than the barrier from that side.", "energies": {"barrier_from_above_eV": {"r²SCAN+rVV10": 3.98, "HSE06+rVV10": 4.18, "rev-vdW-DF2": 3.59, "RPBE": 3.16}, "barrier_from_below_eV": {"r²SCAN+rVV10": 0.99, "HSE06+rVV10": 1.14, "rev-vdW-DF2": 0.81, "RPBE": 0.68}, "binding_energy_eV": {"r²SCAN+rVV10": 5.16, "HSE06+rVV10": 5.01, "rev-vdW-DF2": 4.7, "RPBE": 3.7}, "top_over_the_free_atom_eV": {"r²SCAN+rVV10": -1.18, "HSE06+rVV10": -0.82, "rev-vdW-DF2": -1.11, "RPBE": -0.54}, "deepest_minimum_over_the_solid_metal_eV": {"r²SCAN+rVV10": 2.8}, "top_over_the_solid_metal_eV": {"r²SCAN+rVV10": 6.78}}, "agreement": {"barrier_from_above": "The 4 functionals span 1.02 eV (26% of r²SCAN+rVV10's value), and agree on the sign.", "binding_energy": "The 4 functionals span 1.46 eV (28% of r²SCAN+rVV10's value), and agree on the sign.", "top_over_the_free_atom": "The 4 functionals span 0.64 eV (54% of r²SCAN+rVV10's value), and agree on the sign."}, "landing_from_above": {"height_A": 1.36, "nearest_neighbours_A": {"Pt": [2.49, 2.49, 2.49]}, "guest_hirshfeld_moment_muB": 2.92, "guest_bader_charge_e": 0.75, "largest_move_of_a_sheet_atom_A": 0.14, "cell_moment_muB": {"r²SCAN+rVV10": 3.0, "HSE06+rVV10": 3.0, "rev-vdW-DF2": 3.0, "RPBE": 3.0}, "highest_filled_and_lowest_empty_level_from_the_upper_vacuum_eV": {"r²SCAN+rVV10": [-6.44, -4.39], "HSE06+rVV10": [-6.77, -4.15]}}, "landing_from_below": {"height_A": -2.43, "nearest_neighbours_A": {"S": [2.34, 2.34, 2.34]}, "guest_hirshfeld_moment_muB": 3.63, "guest_bader_charge_e": 0.84, "largest_move_of_a_sheet_atom_A": 0.2, "cell_moment_muB": {"r²SCAN+rVV10": 5.0, "HSE06+rVV10": 5.0, "rev-vdW-DF2": 5.0, "RPBE": 5.0}, "highest_filled_and_lowest_empty_level_from_the_upper_vacuum_eV": {"r²SCAN+rVV10": [-5.6, -5.21], "HSE06+rVV10": [-6.05, -5.02]}}, "top_of_the_path": {"height_A": -3.31, "nearest_neighbours_A": {"S": [2.12]}, "guest_hirshfeld_moment_muB": 3.5, "guest_bader_charge_e": 0.52, "largest_move_of_a_sheet_atom_A": 0.1, "cell_moment_muB": {"r²SCAN+rVV10": 3.0, "HSE06+rVV10": 3.0, "rev-vdW-DF2": 3.0, "RPBE": 3.0}, "highest_filled_and_lowest_empty_level_from_the_upper_vacuum_eV": {"r²SCAN+rVV10": [-5.63, -5.09], "HSE06+rVV10": [-5.92, -4.96]}, "energy_of_bending_the_sheet_alone_eV": 0.06}, "lower_minimum_with_an_atom_of_the_sheet_out_of_its_place": {"under_the_deepest_that_counts_eV": 1.88, "height_A": -0.21, "from_the_axis_A": 2.11, "nearest_neighbours_A": {"S": [2.41, 2.41, 2.41, 2.44, 2.44], "Pt": [2.48]}, "sheet_bonds_opened": ["Pt–S from 2.34 to 3.37 Å", "Pt–S from 2.39 to 3.45 Å", "Pt–S from 2.40 to 4.88 Å", "Pt–S from 2.34 to 3.37 Å", "Pt–S from 2.39 to 3.45 Å"], "sheet_bonds_made": ["Pt–Pt from 3.43 to 2.55 Å", "Pt–Pt from 3.43 to 2.55 Å"]}, "lower_minimum_away_from_the_opening": {"under_the_deepest_that_counts_eV": 0.13, "height_A": -0.5, "from_the_axis_A": 3.6, "nearest_neighbours_A": {"S": [2.25, 2.25, 2.33, 2.34], "Pt": [2.56, 3.01]}, "sheet_bonds_opened": ["Pt–S from 2.40 to 4.52 Å", "Pt–S from 2.38 to 3.77 Å", "Pt–S from 2.38 to 3.20 Å"]}, "path": {"about": "From above to below, in r²SCAN+rVV10, without the finer mesh. Energies count from the landing from above, and the images' include the smearing's entropy.", "steps": [{"minimum_eV": 0.0, "height_A": 1.36, "nearest_neighbours_A": {"Pt": [2.49, 2.49, 2.49]}}, {"hop": "climbed", "top_eV": 1.86, "images_height_A": [1.36, 1.32, 1.26, 1.18, 0.7, 0.44, 0.2], "images_eV": [0.0, 0.2, 0.97, 1.88, 1.32, 0.63, 0.43], "images_cell_moment_muB": [3.0, 3.0, 3.0, 3.0, 3.0, 3.0, 3.0]}, {"minimum_eV": 0.43, "height_A": 0.2, "nearest_neighbours_A": {"S": [2.34, 2.38, 2.41, 2.71], "Pt": [2.43, 2.99]}}, {"hop": "climbed", "top_eV": 1.46, "images_height_A": [0.2, 0.52, 0.49, 0.43, 0.46, -0.43], "images_eV": [0.43, 0.77, 1.23, 1.19, 1.46, 0.69], "images_cell_moment_muB": [3.0, 1.0, 1.0, 1.0, 1.0, 1.0]}, {"minimum_eV": 0.69, "height_A": -0.43, "nearest_neighbours_A": {"S": [2.18, 2.43], "Pt": [2.37, 2.47, 2.49]}}, {"hop": "climbed", "top_eV": 2.09, "images_height_A": [-0.43, -0.71, -0.83, -0.79, -0.57, -0.5], "images_eV": [0.69, 1.7, 1.38, 2.09, 0.54, -0.13], "images_cell_moment_muB": [1.0, 1.0, 1.0, 1.0, 1.0, 1.0], "its_dips_relaxed": [{"minimum_eV": 1.17, "height_A": -0.75, "nearest_neighbours_A": {"S": [2.21, 2.22, 2.33], "Pt": [2.46, 2.62, 2.65]}}]}, {"minimum_eV": -0.13, "height_A": -0.5, "nearest_neighbours_A": {"S": [2.25, 2.25, 2.33, 2.34], "Pt": [2.56, 3.01]}}, {"hop": "climbed", "top_eV": 3.95, "images_height_A": [-0.5, -2.33, -3.31, -2.53, -1.35, -0.84, -0.28, -1.3, -2.43], "images_eV": [-0.13, 1.75, 3.95, 1.77, 0.2, -0.31, 0.13, 2.12, 2.83], "images_cell_moment_muB": [1.0, 1.0, 3.0, 1.0, 1.0, 1.0, 1.0, 3.0, 5.0], "its_dips_relaxed": [{"minimum_eV": -1.88, "height_A": -0.21, "nearest_neighbours_A": {"S": [2.41, 2.41, 2.41, 2.43, 2.44], "Pt": [2.48]}}]}, {"minimum_eV": 2.83, "height_A": -2.43, "nearest_neighbours_A": {"S": [2.34, 2.34, 2.34]}}], "crosses_this_far_from_the_axis_A": 1.5}, "structures": {"about": "Cartesian positions in Å, from r²SCAN+rVV10, of the guest and of 24 of the sheet's atoms about its way.", "cell": [[14.094, 0.0, 0.0], [-7.047, 12.206, 0.0], [0.0, 0.0, 16.0]], "empty": ["Pt -1.71 0.99 -0.07", "S -1.75 -1.01 -1.29", "Pt -3.51 4.05 0.02", "S -1.72 3.00 1.23", "S -3.53 2.04 -1.23", "Pt 0.00 -1.98 -0.07", "S 1.73 -2.99 1.23", "Pt 1.71 0.99 -0.07", "S 3.46 -0.01 1.23", "S 1.75 -1.01 -1.29", "Pt 0.00 4.06 -0.02", "S 1.72 3.00 1.23", "S 0.00 2.02 -1.29", "S 0.00 6.10 1.24", "S -1.77 5.08 -1.25", "Pt 3.51 -2.03 -0.02", "Pt 5.26 1.01 0.03", "Pt 3.51 4.05 0.02", "S 3.53 2.04 -1.23", "S 1.77 5.08 -1.25", "Pt -5.26 1.01 0.02", "S -3.46 -0.01 1.23", "Pt -3.51 -2.03 -0.02", "S -1.73 -2.99 1.23"], "landing_from_above": ["Re 0.00 0.00 1.35", "Pt -1.79 1.04 -0.03", "S -1.76 -1.01 -1.25", "Pt -3.53 4.07 0.01", "S -1.76 3.04 1.25", "S -3.63 2.10 -1.32", "Pt 0.00 -2.07 -0.03", "S 1.75 -3.04 1.25", "Pt 1.79 1.04 -0.03", "S 3.51 0.00 1.25", "S 1.76 -1.01 -1.25", "Pt 0.00 4.07 0.00", "S 1.76 3.04 1.25", "S 0.00 2.03 -1.25", "S 0.00 6.10 1.25", "S -1.76 5.09 -1.24", "Pt 3.52 -2.03 0.00", "Pt 5.29 1.02 0.01", "Pt 3.53 4.07 0.01", "S 3.63 2.10 -1.32", "S 1.76 5.09 -1.24", "Pt -5.29 1.02 0.01", "S -3.51 0.00 1.25", "Pt -3.52 -2.03 0.00", "S -1.75 -3.04 1.25"], "landing_from_below": ["Re -0.02 0.01 -2.54", "Pt -1.74 1.01 -0.16", "S -1.78 -1.03 -1.42", "Pt -3.51 4.06 0.04", "S -1.72 2.95 1.21", "S -3.60 2.08 -1.27", "Pt -0.02 -2.01 -0.16", "S 1.68 -2.98 1.19", "Pt 1.73 1.02 -0.16", "S 3.42 0.04 1.19", "S 1.76 -1.01 -1.42", "Pt 0.01 4.09 0.03", "S 1.75 2.96 1.19", "S 0.00 2.06 -1.42", "S 0.00 6.14 1.33", "S -1.76 5.11 -1.19", "Pt 3.52 -2.04 0.03", "Pt 5.27 1.02 0.03", "Pt 3.53 4.06 0.02", "S 3.68 2.12 -1.33", "S 1.76 5.11 -1.20", "Pt -5.27 1.02 0.04", "S -3.42 0.02 1.21", "Pt -3.54 -2.05 0.03", "S -1.69 -2.99 1.19"], "top_of_the_path": ["Re 0.00 2.49 -3.29", "Pt -1.71 0.98 -0.06", "S -1.75 -1.01 -1.29", "Pt -3.51 4.05 0.03", "S -1.74 2.98 1.26", "S -3.54 2.05 -1.24", "Pt 0.00 -1.98 -0.08", "S 1.74 -2.99 1.22", "Pt 1.71 0.98 -0.06", "S 3.49 -0.03 1.24", "S 1.75 -1.01 -1.29", "Pt 0.00 4.06 0.05", "S 1.74 2.98 1.26", "S 0.00 2.05 -1.21", "S 0.00 6.18 1.29", "S -1.75 5.06 -1.23", "Pt 3.52 -2.03 -0.03", "Pt 5.27 1.01 0.01", "Pt 3.51 4.05 0.03", "S 3.54 2.05 -1.24", "S 1.75 5.06 -1.23", "Pt -5.27 1.01 0.01", "S -3.49 -0.03 1.24", "Pt -3.52 -2.03 -0.03", "S -1.74 -2.99 1.22"]}, "notes_on_the_results": {"doubts": ["The program couldn't confirm that the top is a first-order saddle."]}, "run_times": ["relaxation with r²SCAN+rVV10 in our DFT code (3 atoms): 8 s on 8 vCPUs (AMD EPYC).", "starting structures, relaxed by the learned potential PET-MAD-S 1.6 (47 atoms): 30 s on 4 vCPUs (AMD EPYC).", "r²SCAN+rVV10 relaxations in our DFT code, with searches for lower electronic states, 35 runs (47 to 48 atoms): 68 to 3,092 s each on 16 vCPUs (AMD EPYC, AMD EPYC 9755, Intel Xeon).", "a search for resting places and paths, by the learned potential PET-MAD-S 1.6 (48 atoms): 1,180 s on 8 vCPUs (AMD EPYC).", "r²SCAN+rVV10 climbing elastic band in our DFT code, with a search for lower electronic states at its top, 10 runs (48 atoms): 485 to 4,179 s each on 16 vCPUs (AMD EPYC, AMD EPYC 9755, Intel Xeon).", "single points in our DFT code, with searches for lower electronic states, by r²SCAN+rVV10, rev-vdW-DF2, RPBE, 5 runs (1 to 48 atoms): 37 to 529 s each on 16 vCPUs (AMD EPYC, AMD EPYC 9755, Intel Xeon).", "HSE06+rVV10 single point in our DFT code, started from r²SCAN+rVV10's, with searches for lower electronic states, 3 runs (48 atoms): 22 to 28 s each on one H100.", "single points in our DFT code, with searches for lower electronic states, by r²SCAN+rVV10 (47 atoms): 150 s on 16 vCPUs (AMD EPYC).", "HSE06+rVV10 single point in our DFT code, started from r²SCAN+rVV10's, with searches for lower electronic states, 2 runs (1 to 47 atoms): 14 to 29 s each on one H200.", "r²SCAN+rVV10 relaxation of the solid metal in our DFT code (2 atoms): 15 s on 8 vCPUs (AMD EPYC)."]}